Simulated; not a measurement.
{"formula": "Nb4Co5As5", "space_group": "I-4", "property": "band gap", "method": {"name": "HSE06, without phonons or spin–orbit coupling, but for the values that name the coupling", "program": "dft", "known_error": "In our tests on eight compounds of Cr, Fe, Co or Ni without moments, HSE06's gap was always wider than the measured one, by 0.5 to 2.3 eV, about as much as it lay above plain r²SCAN's."}, "notes": ["HSE06's band edges were sought on its k-mesh, at points where the ground state's bands lie at or near their edges, and where its own levels pointed to a narrower gap. So a place that symmetry doesn't fix is usually taken from those bands, and is only rough.", "Coordinates of k are in the reciprocal axes of the conventional cell."], "values": {"band_gap_eV": 1.77, "gap_type": "indirect", "valence_top_at": "zone-boundary point k = (0.5, 0, 0.5)", "conduction_bottom_at": "zone-boundary point k = (1, 0, 0)", "least_direct_gap_eV": 1.89, "least_direct_gap_at": "near k = (0, 0, 0.67)", "band_gap_with_spin_orbit_eV": 1.76}, "structure": {"cell": {"a": 8.86, "c": 5.655}, "sites": [["Nb", "8g", 0.098, 0.2004, 0.2522], ["Co", "2a", 0, 0, 0], ["Co", "8g", 0.106, 0.7093, 0.4871], ["As", "2c", 0, 0.5, 0.25], ["As", "8g", 0.0944, 0.2127, 0.7516]], "relaxed_in": "r²SCAN", "starting_structure": "a calculated one from the Open Quantum Materials Database"}, "ground_state": {"method": "r²SCAN", "program": "dft", "energy_above_hull_meV_per_atom": 0, "band_gap_eV": 1.26, "magnetic_order": "none"}, "notes_on_the_results": {"notes": ["The gap with spin–orbit coupling is HSE06's, less the 0.01 eV that the coupling takes from the gap in r²SCAN on this structure."]}, "run_times": {"this_property": ["HSE06 single point with band energies (14 atoms, 81 k-points, bands at 7 k-points): 87 s on 16 vCPUs (AMD EPYC).", "r²SCAN+SOC single point with band energies (14 atoms, 45 k-points, with a search for the band edges over many further k-points): 91 s on 16 vCPUs (AMD EPYC).", "Together these used 47 vCPU-minutes.", "Of these, the runs added for a study of the band edges with spin–orbit coupling (methods run: r²SCAN+SOC) used 24 vCPU-minutes.", "A calculation may also rest on runs that weren't added for it."]}}